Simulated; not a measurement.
{"formula": "Fe2PdI8", "space_group": "C2/m", "property": "effective masses", "method": {"name": "r²SCAN+U+rVV10 without spin–orbit coupling or phonons, as the bare bands' conductivity masses, averaged over each edge's carriers at 300 K", "program": "The DFT code and BoltzTraP2 26.3.1", "known_error": "We have no test on magnets or on crystals of molecules or on bands as narrow as its electrons' and holes', whose masses depend strongly on the functional and the U, and whose real carriers often hop as small polarons."}, "notes": ["A carrier's mass is the harmonic mean over directions.", "The distance to the next band is the least at one k-point, among the states within 0.1 eV of the edge.", "Spin–orbit coupling on its heavy atoms can change the masses markedly.", "The moments are held in their order, which a real crystal may have lost at 300 K. Another order, even of nearly the same energy, can halve or double a heavy mass.", "Values are capped at 50 mₑ. A heavier mass is only rough, and the interpolation's noise can make it far too light.", "These masses can depend strongly on the U, and with the same U two codes differed by a quarter in one of our tests. Real carriers in such a crystal may hop as small polarons, which are left out.", "The remaining notes are on the crystal's structure and ground state.", "In our tests on five chlorides and bromides, the gap in r²SCAN with a U was up to 1.5 eV too narrow.", "r²SCAN+U+rVV10 can choose the wrong magnetic order, or give one to a crystal that really has none."], "caution": "Some of these results are doubtful; see the notes after them.", "values": {"electron_mass_mₑ": 8.4, "electron_masses_by_direction_mₑ": {"at 40° from the normal to the ab plane": 4.1, "along b": 9.7, "at 40° from a": "over 50"}, "electron_density_of_states_mass_mₑ": 5.0, "effective_density_of_conduction_states_at_300_K_per_cm3": 2.8e+20, "distance_to_the_next_conduction_band_of_its_spin_eV": 0.08, "hole_mass_mₑ": 3.3, "hole_masses_by_direction_mₑ": {"at 39° from c": 1.5, "along b": 5.7, "at 39° from the normal to the bc plane": 17}, "hole_density_of_states_mass_mₑ": 8.1, "effective_density_of_valence_states_at_300_K_per_cm3": 5.8e+20, "distance_to_the_next_valence_band_of_its_spin_eV": 0.0}, "structure": {"cell": {"a": 13.579, "b": 8.347, "c": 7.487, "beta": 94.78}, "sites": [["Fe", "4i", 0.203, 0, 0.3388], ["Pd", "2a", 0, 0, 0], ["I", "4i", 0.1559, 0, 0.657], ["I", "4i", 0.3854, 0, 0.3195], ["I", "8j", 0.1155, 0.2291, 0.1472]], "relaxed_in": "r²SCAN+U+rVV10 (U = 2.5 eV on Fe)", "starting_structure": "a calculated one, made by putting other elements into a structure from the Materials Project or the Crystallography Open Database and relaxing it with the learned potential PET-OMat"}, "ground_state": {"method": "r²SCAN+U+rVV10", "program": "dft", "energy_above_hull_meV_per_atom": 95, "magnetic_order": "antiferromagnetic"}, "notes_on_the_results": {"notes": ["Electrons: 4.12 mₑ at 40° from the normal to the ab plane, 9.68 along b and 79 at 40° from a, with a harmonic mean of 8.36. Their density-of-states mass, with all bands and valleys, is 5.01 mₑ. At the edge's own wavevector, the next band of its spin lies 0.21 eV higher. Among the states within 0.1 eV of the edge, that vertical distance falls to about 0.08 eV.", "HSE06 puts a band edge in another valley, so the masses may differ from these.", "The magnetic cell is twice as large as the crystal's primitive cell. That folds the bands, so the next band can be the same one, brought from another wavevector.", "The remaining notes are on the crystal's structure and ground state.", "The crystal's relaxation moved far from the starting structure."]}, "run_times": {"this_property": ["r²SCAN+U+rVV10 single point with band energies, 6 runs (22 atoms, 48 k-points, spin-polarised): from 2.6 min (bands at 21 k-points) to 18 min (bands at 320 k-points) on 16 vCPUs, summing to 63 min.", "BoltzTraP2, band interpolation and Boltzmann transport (22 atoms, 36 bands, 628 irreducible k-points): 18 s on 4 vCPUs (Intel Xeon).", "Together these used 17 vCPU-hours."]}}